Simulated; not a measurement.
{"material": "amorphous Sn₇₅W₁₃In₁₂ oxide", "family": "amorphous oxide semiconductors", "design": {"base": "Sn", "second": "W", "second_percent": 13, "third": "In", "third_percent": 12, "fourth": null, "fourth_percent": 0}, "nominal_atomic_percent": {"In": 3.91, "O": 67.43, "Sn": 24.43, "W": 4.23}, "method": "The learned potential PET-MAD-S 1.6 cooled 6 melts of about 99 atoms (starting temperature 3400 to 3800 K) at 76 to 83 K/ps, with its pressure corrected to DFT's, to 45% of their starting temperature, and then to 300 K in a few ps. r²SCAN+rVV10 then relaxed each glass's atoms and volume at 0 K. Springs kept the hot anions from pairing. So fast a quench leaves more disorder than a real glass has, and the composition may really crystallise or unmix. VASP then calculated the cells in r²SCAN+rVV10 at one k-point, without spin. A cell counts as relaxed if no force is over 0.15 eV/Å. A learned potential proposes how the ions follow a strain or a field, and directions in which it slides are pinned. That can leave one cell's modulus a fifth too high. The moduli are Voigt's averages, an upper bound. Neighbours are counted within 1.32 times the cation's usual distance to its three nearest anions, and their means are over the cations. The mean bond length averages each kind of bond's median. The formation energy is from the elements' crystals and molecules, whose runs had their own cutoff and k-meshes, with no correction. The electrons' responses are plain r²SCAN's. ε∞ is from our DFT code, by perturbation theory on a 3×3×3 mesh, with the cells as VASP had relaxed them. The ions' part of κ is VASP's, with Born charges from a finite field at one k-point. The spectrum is VASP's, of independent electrons on a 3×3×3 mesh, with the empty bands raised by HSE06's shift. Tauc's line is fitted where α is 30,000 to 200,000 per cm, and no gap is given where it ends well below the cells' lowest transitions. The index is at 633 nm, from our DFT code's ε∞, with that spectrum's dispersion.", "check_against_measurements": {"summary": "Against measurements on dense films and bulk glasses of oxides and oxynitrides, this method's mean error, and its root-mean-square error in a change, were: density 1% low and 5% (45 cases); Young's modulus 18% low and 21% (29 cases); index 1% high and 3% (34 cases); dielectric constant κ 3% low and 37% (76 cases); Tauc gap 13% low and 23% (31 cases, and 1 with no value). Over amorphous materials of all sorts, they were 1% high and 2% for 50 bond lengths, and 1% high and 13% for 53 coordination numbers. No formation energy or thermal conductivity was compared. Those cases had ε∞ from VASP's finite field at one k-point, so the index and κ with our DFT code's ε∞ haven't been compared with measurements.", "properties": {"density": {"bar": "met", "least_change_taken_as_resolved": "12%"}, "Young's modulus": {"bar": "missed, with an error in a change of 21% (23% among films), against a bar of 11% and 64% for predicting no change", "least_change_taken_as_resolved": "26%"}, "refractive index": {"bar": "missed, with an error in a change of 4.1% among films, against a bar of 3.5% and 19% for predicting no change", "least_change_taken_as_resolved": "7%"}, "dielectric constant κ": {"bar": "missed, with an error in a change of 37% (45% among films), against a bar of 15% and 90% for predicting no change", "least_change_taken_as_resolved": "57%"}, "mean bond length": {"bar": "missed, with an error in a change of 2.7% among films, against a bar of 2% and 22% for predicting no change", "least_change_taken_as_resolved": "4%"}, "mean coordination number": {"bar": "missed, with an error in a change of 13% (15% among films), against a bar of 10% and 69% for predicting no change", "least_change_taken_as_resolved": "17%"}}}, "density_g_per_cm3": {"mean": 6.638, "standard_error": 0.072, "cells": 6}, "youngs_modulus_gpa": {"mean": 120.521, "standard_error": 3.691, "cells": 6}, "refractive_index": {"mean": 2.126, "standard_error": 0.016, "cells": 4}, "static_dielectric_constant": {"mean": 14.906, "standard_error": 0.663, "cells": 4}, "tauc_gap_ev": {"mean": 2.937, "standard_error": 0.048, "cells": 4}, "mean_coordination": {"mean": 5.804, "standard_error": 0.049, "cells": 6}, "mean_bond_length_angstrom": {"mean": 2.051, "standard_error": 0.004, "cells": 6}, "formation_energy_ev_per_atom": {"mean": -1.818, "standard_error": 0.005, "cells": 6}, "reuss_lower_bound_on_youngs_modulus_gpa": 113.698, "neighbours": {"In": {"O": {"number": 5.833, "median_distance_angstrom": 2.161}}, "O": {"In": {"number": 0.349, "median_distance_angstrom": 2.161}, "Sn": {"number": 2.117, "median_distance_angstrom": 2.064}, "W": {"number": 0.342, "median_distance_angstrom": 1.859}}, "Sn": {"O": {"number": 5.855, "median_distance_angstrom": 2.064}}, "W": {"O": {"number": 5.48, "median_distance_angstrom": 1.859}}}, "spectrum": {"note": "Near and below the gap it includes the defect states that so fast a quench leaves.", "photon_energy_ev": [1.9, 2.4, 2.9, 3.4, 3.9, 4.4, 4.9, 5.4, 5.9], "epsilon_2": [0.0, 0.002, 0.035, 0.236, 0.64, 1.024, 1.665, 2.393, 2.969]}, "notes_on_the_results": {"remarks": ["HSE06's highest filled and lowest empty levels at Γ, which may be a defect's, lie 2.61, 2.58, 2.68, 2.44 eV apart in the cells. It puts the six levels on each side of the gap 1.10 eV further apart, on average, than r²SCAN does.", "Tauc's line is fitted to the cells' mean r²SCAN spectrum of independent electrons, raised by that much, where α is 30,000 to 200,000 cm⁻¹. α first reaches 10,000 cm⁻¹ at 3.30 eV and 100,000 cm⁻¹ at 4.50 eV.", "The cells' own indices are 2.134, 2.152, 2.080, 2.137, and those cells' mean density is 6.688 g/cm³."]}, "run_times": ["r²SCAN response to a field in our DFT code, 4 runs (98 atoms): 28 to 36 s each on one H100."]}